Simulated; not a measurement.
{"subject": "A step of wet etching: the Hf–N bond of Hf(NH₂)₃–NHHf(NH₂)₃, attacked in water by HF, with 3 further water molecules", "context": "The cluster is a free molecule that stands for one site of a nitrogen-rich nitride of Hf, with no lattice to hold it. A metal starts with at most four neighbours here, fewer than it has in many solids, and so may react far more easily than its film. Its levels include its uptake of water, which is taken to be fast, so they aren't like for like with a nonmetal's. It can take up only the case's own few waters, which it shares with any second metal, so it may still have too few. The etchant is met in dilute HF. Clusters and etchants are crossed systematically, so this needn't be a workable etch, and one step's rate isn't a film's etch rate.", "cluster_smiles": "[NH2][Hf]([NH2])([NH2])[NH:2][Hf:1]([NH2])([NH2])[NH2]", "etchant_smiles": "[FH:3]", "numbered_atoms": "1 is the centre, 2 leaves it, and 3 or an atom like it attacks. Protons on N, O, S and halogens are free to move, so the names are of the starting forms.", "total_charge": 0, "method": {"search": "A learned potential (OrbMol-v2), with a correction for the solvent that we fitted to DFT, searched at random for the complexes, intermediates and saddles, with protons passing directly or by way of the other molecules. It kept only paths on which the named etchant breaks the named bond, though a water may bind the centre too, and which leave the cluster's other bonds whole. So an attack by another of the molecules, on another bond or on a capping group may be faster. It also left out structures with a further bridge to a metal, which can be much lower. Most of that search ran on a quicker network that we taught to copy the potential, which then refined the lowest. A second search tried more of the waters on each metal, and other ways of sharing them and their protons, at the minima and saddles of the likelier paths, and a third did so again at those that then seemed to decide the barrier. DFT converged those that seemed clearly lower, and ωB97M-V chose among them. B3LYP-D4 binds each of a metal's ligands about 10 kJ/mol more weakly than ωB97M-V. That, and its liking for H₃O⁺, were then allowed for in choosing those forms, the paths and the side wells. All structures are closed shells, so no path by way of radicals, or of the solid's own electrons and holes, was searched.", "structures_and_vibrations": "B3LYP-D4 in PySCF, in a C-PCM continuum of water with SMD's radii (but at least 2 Å for metals), then converged the lowest candidates, followed each saddle downhill to both its ends by relaxations in short steps, and gave the vibrations, by differences of its forces. Its basis is def2-SVP on H to F, and def2-TZVP on heavier atoms without the main groups' f functions, with diffuse functions on N, chalcogens and halogens. Every structure, vibration and energy here is from DFT or beyond. ", "energies": "Final energies are single points by PySCF, in the def2-TZVPD basis with density fitting, in SMD's continuum of water at 25 °C, with SMD18's radii for Br and I and at least 2 Å for each metal. Elements past Kr have def2's scalar-relativistic core potentials, and there is no other relativity, no spin–orbit coupling and no counterpoise correction. The second continuum is C-PCM, with 1.2 times the van der Waals radii (1.32 Å for H, and at least 2.4 Å for metals) and no surface tensions. The values in a vacuum are on the same structures. There most ions with two or more negative charges don't bind their last electrons, which only the basis holds in. CCSD(T) is a composite estimate of its basis limit in a vacuum, with ωB97M-V's solvation energy added: Hartree–Fock in quadruple zeta, MP2's correlation extrapolated from triple and quadruple zeta (both by PySCF), and Psi4's DLPNO-CCSD(T) less its local MP2 in triple zeta, with its normal cut-offs, but for a tight one on pairs and looser ones on triples. The bases are jun-cc-pV(n+d)Z for H, B to F and Al to Cl, cc-pwCVnZ for the d block, and aug-cc-pwCVnZ less its highest diffuse shell for the heavier p block, with core potentials from Cu on. The d block's outer cores and the heavier p block's d shells are correlated, and other cores are frozen. On 14 small reactions of ours, the local approximation was 0.014 eV (0.6% of their mean size) from canonical CCSD(T) on average, and at most 0.04 eV (3%), and bound every complex a little too weakly.", "charges_and_bond_orders": "Charges, Wiberg's bond orders (both in intrinsic atomic orbitals) and frontier levels are ωB97M-V's in SMD. Atoms are numbered by their lines in that point's own structure, and angles are in degrees.", "free_energies": "A free energy adds to each method's energy the zero-point and thermal terms of a rigid rotor and harmonic oscillator, with Grimme's free-rotor entropy for soft modes, at 1 mol/L. Each state is the lowest arrangement that was found for it, with no symmetry number or entropy of conformers, so values are for one bond. Changes of conformer and of hydrogen bonds, the moves of protons away from an intermediate's centre or within the reactants' and products' complexes, and a metal's uptake of water are all taken to be fast.", "barriers_and_rates": "The barrier is the largest rise in free energy along the path, from the separate reactants, their complex, or any intermediate that is reached before that rise's top. B3LYP-D4, with estimated thermal terms, judges which minima off the path are so reached. But where such a minimum seemed deep enough to raise the barrier, and its way in lay within about 30 kJ/mol of that top, ωB97M-V at 25 °C settles it for all methods. Every method's barrier is along the path that is lowest by ωB97M-V, which needn't be its own lowest. Rates are Eyring's, with no tunnelling or recrossing. The continuum is that of pure water at 25 °C at every temperature, which is a rough stand-in for a hot or concentrated bath, and its own entropy is counted in the energy. Bringing molecules together costs a gas's entropy here, so a barrier from the separate reactants probably grows too fast with temperature, by roughly 15 kJ/mol in 100 K, and these rates give no reliable activation energy."}, "known_errors": "These calculations missed their check against measurements, in every method. On 31 measured rates of molecules in water, ωB97M-V's barriers are 13 kJ/mol (17%) off on average, which is over a hundredfold in rate. It orders 49 of 53 clearly different pairs of molecules' rates rightly, but its differences are about as far off as the measured ones are large. Against 19 etch rates of Si, Ge and their compounds, each taken as one site's barrier, it's 27 kJ/mol (30%) off, and orders only 16 of 21 clear pairs rightly, so it doesn't predict selectivities. Its 22 activation energies are 30 kJ/mol (51%) too low on average. No molecule tested an oxidation, fluoride's attack on Si, or any bond of Si or Ge but Si–O, and nothing tested HfO₂, ZrO₂, a low-k film or any III–V compound but AlN. For metals, ωB97M-V's barriers are 15 kJ/mol (29%) too low on average for eight exchanges on dissolved Al and Ga. Against nine etch rates of metals' oxides they are 44 (54%) too low, and order only 8 of 14 clear pairs rightly. In our own tests, three new searches in place of the one, with an earlier and less thorough way of following them up, moved 102 barriers by 4 kJ/mol (6%) on average, 13 of them by over 10, and by at most 26. Converging and vibrating the structures again in a triple-zeta basis on every atom moved 21 smaller cases' barriers by 1.2 kJ/mol (1.4%) on average, and by at most 4. The forces leave out the grid's response. Adding it, on a finer grid, moved 34 structures' free energies by 0.3 kJ/mol on average (0.4% of a typical barrier), and by at most 3.", "separate_reactants": {"about": "The zero of every level is the cluster alone at 1 mol/L, and the etchant together with its waters at 1 mol/L, each in the continuum. Its metal has taken up no more water there, so the other levels include any that it then binds.", "cluster": {"centre": "Hf6", "centre's_charge": 1.6, "centre's_neighbours": [{"atoms": "Hf6–N5", "group": "NH(Hf), which leaves", "length_ang": 2.068, "bond_order": 0.91, "charge": -1.07, "hydrogen_bonds_accepted": 0}, {"atoms": "Hf6–N7", "group": "NH₂", "length_ang": 2.078, "bond_order": 0.91, "charge": -1.01, "hydrogen_bonds_accepted": 0, "angle_from_the_leaving_atom": 111}, {"atoms": "Hf6–N8", "group": "NH₂", "length_ang": 2.075, "bond_order": 0.92, "charge": -1.01, "hydrogen_bonds_accepted": 0, "angle_from_the_leaving_atom": 110}, {"atoms": "Hf6–N9", "group": "NH₂", "length_ang": 2.07, "bond_order": 0.95, "charge": -1.0, "hydrogen_bonds_accepted": 0, "angle_from_the_leaving_atom": 111}], "highest_filled_eV": -8.891, "lowest_empty_eV": 0.683}, "etchant_with_its_waters": {"molecules": "HF + 3 H₂O", "highest_filled_eV": -11.694}}, "mechanism": "binding first: the metal takes a new group, beside its waters or in place of one, and the bond breaks afterwards", "lowest_path_found": [{"point": "the reactants' complex", "molecules": "Hf₂H₂₀N₇O₃⁺ + F⁻", "free_energy_at_25_C_kJ_per_mol": {"ωB97M-V": -368.0, "PBE0-D3(BJ)": -356.7, "r²SCAN-D4": -375.1, "LC-ωPBE-D3(BJ)": -391.8, "ωB97M-V in C-PCM": -343.7}, "energy_without_thermal_terms_by_ωB97M-V_kJ_per_mol": -494.3, "centre": "Hf6", "centre's_charge": 1.58, "centre's_neighbours": [{"atoms": "Hf6–N5", "group": "NH₂(Hf), which leaves", "length_ang": 2.301, "bond_order": 0.45, "charge": -0.97, "hydrogen_bonds_accepted": 0}, {"atoms": "Hf6–N7", "group": "NH₂", "length_ang": 2.08, "bond_order": 0.96, "charge": -0.98, "hydrogen_bonds_accepted": 0, "angle_from_the_leaving_atom": 135}, {"atoms": "Hf6–N8", "group": "NH₃", "length_ang": 2.33, "bond_order": 0.41, "charge": -0.81, "hydrogen_bonds_accepted": 0, "angle_from_the_leaving_atom": 80}, {"atoms": "Hf6–N9", "group": "NH₃", "length_ang": 2.337, "bond_order": 0.4, "charge": -0.8, "hydrogen_bonds_accepted": 0, "angle_from_the_leaving_atom": 78}, {"atoms": "Hf6–O13", "group": "O", "length_ang": 1.853, "bond_order": 1.54, "charge": -0.98, "hydrogen_bonds_accepted": 1, "angle_from_the_leaving_atom": 115}]}, {"point": "saddle 1", "what": "Between the two ends of its descents, Hf6–F10 forms.", "unstable_mode_per_cm": "80i", "that_mode_mostly_changes": ["Hf6–F10"], "free_energy_at_25_C_kJ_per_mol": {"ωB97M-V": -363.1, "PBE0-D3(BJ)": -348.5, "r²SCAN-D4": -370.4, "LC-ωPBE-D3(BJ)": -386.3, "ωB97M-V in C-PCM": -331.6}, "energy_without_thermal_terms_by_ωB97M-V_kJ_per_mol": -491.6, "centre": "Hf6", "centre's_charge": 1.54, "centre's_neighbours": [{"atoms": "Hf6–N5", "group": "NH₂(Hf), which leaves", "length_ang": 2.272, "bond_order": 0.49, "charge": -0.96, "hydrogen_bonds_accepted": 0}, {"atoms": "Hf6–N7", "group": "NH₂", "length_ang": 2.091, "bond_order": 0.91, "charge": -0.99, "hydrogen_bonds_accepted": 0, "angle_from_the_leaving_atom": 97}, {"atoms": "Hf6–N8", "group": "NH₃", "length_ang": 2.395, "bond_order": 0.33, "charge": -0.81, "hydrogen_bonds_accepted": 0, "angle_from_the_leaving_atom": 79}, {"atoms": "Hf6–N9", "group": "NH₃", "length_ang": 2.328, "bond_order": 0.4, "charge": -0.81, "hydrogen_bonds_accepted": 0, "angle_from_the_leaving_atom": 141}, {"atoms": "Hf6–F10", "group": "F", "length_ang": 3.32, "bond_order": 0.04, "charge": -0.77, "hydrogen_bonds_accepted": 3, "angle_from_the_leaving_atom": 91}, {"atoms": "Hf6–O13", "group": "O", "length_ang": 1.845, "bond_order": 1.62, "charge": -0.96, "hydrogen_bonds_accepted": 0, "angle_from_the_leaving_atom": 107}]}, {"point": "intermediate 1", "what": "an intermediate with the bond whole, and a new group other than water on the metal", "molecules": "Hf₂H₂₀N₇O₃F", "free_energy_at_25_C_kJ_per_mol": {"ωB97M-V": -442.9, "PBE0-D3(BJ)": -417.8, "r²SCAN-D4": -442.0, "LC-ωPBE-D3(BJ)": -464.1, "ωB97M-V in C-PCM": -423.4}, "energy_without_thermal_terms_by_ωB97M-V_kJ_per_mol": -560.2, "centre": "Hf6", "centre's_charge": 1.54, "centre's_neighbours": [{"atoms": "Hf6–N5", "group": "NH₂(Hf), which leaves", "length_ang": 2.289, "bond_order": 0.47, "charge": -0.95, "hydrogen_bonds_accepted": 0}, {"atoms": "Hf6–N7", "group": "NH₂", "length_ang": 2.131, "bond_order": 0.78, "charge": -1.02, "hydrogen_bonds_accepted": 1, "angle_from_the_leaving_atom": 96}, {"atoms": "Hf6–N8", "group": "NH₃", "length_ang": 2.537, "bond_order": 0.23, "charge": -0.82, "hydrogen_bonds_accepted": 0, "angle_from_the_leaving_atom": 83}, {"atoms": "Hf6–N9", "group": "NH₃", "length_ang": 2.386, "bond_order": 0.35, "charge": -0.79, "hydrogen_bonds_accepted": 0, "angle_from_the_leaving_atom": 163}, {"atoms": "Hf6–F10", "group": "F", "length_ang": 2.072, "bond_order": 0.55, "charge": -0.65, "hydrogen_bonds_accepted": 0, "angle_from_the_leaving_atom": 88}, {"atoms": "Hf6–O13", "group": "O", "length_ang": 1.887, "bond_order": 1.41, "charge": -1.01, "hydrogen_bonds_accepted": 1, "angle_from_the_leaving_atom": 100}], "imaginary_modes_counted_as_real_per_cm": ["18i"]}, {"point": "saddle 2", "what": "Between the two ends of its descents, Hf6–N5 breaks.", "unstable_mode_per_cm": "72i", "that_mode_mostly_changes": ["N5–Hf6"], "free_energy_at_25_C_kJ_per_mol": {"ωB97M-V": -395.0, "PBE0-D3(BJ)": -374.3, "r²SCAN-D4": -401.9, "LC-ωPBE-D3(BJ)": -411.0, "ωB97M-V in C-PCM": -370.6}, "energy_without_thermal_terms_by_ωB97M-V_kJ_per_mol": -507.5, "centre": "Hf6", "centre's_charge": 1.58, "centre's_neighbours": [{"atoms": "Hf6–N5", "group": "NH₂(Hf), which leaves", "length_ang": 3.648, "bond_order": 0.04, "charge": -0.99, "hydrogen_bonds_accepted": 0}, {"atoms": "Hf6–N7", "group": "NH₃", "length_ang": 2.322, "bond_order": 0.41, "charge": -0.81, "hydrogen_bonds_accepted": 0, "angle_from_the_leaving_atom": 89}, {"atoms": "Hf6–N8", "group": "NH₂", "length_ang": 2.097, "bond_order": 0.86, "charge": -1.03, "hydrogen_bonds_accepted": 0, "angle_from_the_leaving_atom": 71}, {"atoms": "Hf6–N9", "group": "NH₃", "length_ang": 2.345, "bond_order": 0.38, "charge": -0.79, "hydrogen_bonds_accepted": 0, "angle_from_the_leaving_atom": 66}, {"atoms": "Hf6–F10", "group": "F", "length_ang": 2.072, "bond_order": 0.52, "charge": -0.62, "hydrogen_bonds_accepted": 1, "angle_from_the_leaving_atom": 77}, {"atoms": "Hf6–O13", "group": "O", "length_ang": 1.85, "bond_order": 1.58, "charge": -0.99, "hydrogen_bonds_accepted": 0, "angle_from_the_leaving_atom": 166}], "other_imaginary_modes_counted_as_real_per_cm": ["18i"]}, {"point": "the products' complex", "molecules": "HfH₁₂N₄O₂ + HfH₈N₃OF", "free_energy_at_25_C_kJ_per_mol": {"ωB97M-V": -400.8, "PBE0-D3(BJ)": -384.4, "r²SCAN-D4": -410.1, "LC-ωPBE-D3(BJ)": -419.3, "ωB97M-V in C-PCM": -386.9}, "energy_without_thermal_terms_by_ωB97M-V_kJ_per_mol": -517.5, "centre": "Hf6", "centre's_charge": 1.64, "centre's_neighbours": [{"atoms": "Hf6–N5", "group": "NH₂(Hf), which leaves", "length_ang": 6.475, "bond_order": 0, "charge": -1.01, "hydrogen_bonds_accepted": 0}, {"atoms": "Hf6–N7", "group": "NH₂", "length_ang": 2.093, "bond_order": 0.9, "charge": -1.01, "hydrogen_bonds_accepted": 0}, {"atoms": "Hf6–N8", "group": "NH₃", "length_ang": 2.339, "bond_order": 0.38, "charge": -0.82, "hydrogen_bonds_accepted": 0}, {"atoms": "Hf6–N9", "group": "NH₃", "length_ang": 2.369, "bond_order": 0.36, "charge": -0.82, "hydrogen_bonds_accepted": 0}, {"atoms": "Hf6–F10", "group": "F", "length_ang": 2.034, "bond_order": 0.61, "charge": -0.62, "hydrogen_bonds_accepted": 0}, {"atoms": "Hf6–O13", "group": "O", "length_ang": 1.86, "bond_order": 1.47, "charge": -0.96, "hydrogen_bonds_accepted": 2}]}], "barrier": {"at_25_C_kJ_per_mol": {"ωB97M-V": 48.2, "PBE0-D3(BJ)": 43.6, "r²SCAN-D4": 40.6, "LC-ωPBE-D3(BJ)": 53.6, "ωB97M-V in C-PCM": 56.7}, "range_over_the_methods_kJ_per_mol": 16.1, "that_range_as_percent_of_ωB97M-V's_barrier": 33, "by_ωB97M-V_it_runs": "from intermediate 2, a side well that is reached more easily than that top, to saddle 2", "its_parts_by_ωB97M-V_kJ_per_mol": {"energy_in_a_vacuum": 96.8, "the_continuum": -46.3, "zero_point_energy": -2.4, "thermal_enthalpy": -0.8, "minus_T_times_entropy": 1.0}, "the_same_rise_by_the_structures'_B3LYP-D4_kJ_per_mol": 34.9}, "rates": [{"celsius": 25, "barrier_by_ωB97M-V_kJ_per_mol": 48.2, "log10_of_the_rate_per_second_with_1_mol_per_L_of_etchant": {"ωB97M-V": 4.3, "PBE0-D3(BJ)": 5.2, "r²SCAN-D4": 5.7, "LC-ωPBE-D3(BJ)": 3.4, "ωB97M-V in C-PCM": 2.9}}, {"celsius": 80, "barrier_by_ωB97M-V_kJ_per_mol": 48.6, "log10_of_the_rate_per_second_with_1_mol_per_L_of_etchant": {"ωB97M-V": 5.7, "PBE0-D3(BJ)": 6.4, "r²SCAN-D4": 6.8, "LC-ωPBE-D3(BJ)": 4.9, "ωB97M-V in C-PCM": 4.4}}], "other_minima": [{"point": "intermediate 2", "what": "an intermediate with the bond whole, and a new group other than water on the metal", "molecules": "Hf₂H₂₀N₇O₃F", "free_energy_at_25_C_kJ_per_mol": {"ωB97M-V": -443.2, "PBE0-D3(BJ)": -417.9, "r²SCAN-D4": -442.5, "LC-ωPBE-D3(BJ)": -464.6, "ωB97M-V in C-PCM": -427.2}, "energy_without_thermal_terms_by_ωB97M-V_kJ_per_mol": -558.0, "centre": "Hf6", "centre's_charge": 1.61, "centre's_neighbours": [{"atoms": "Hf6–N5", "group": "NH₂(Hf), which leaves", "length_ang": 2.221, "bond_order": 0.56, "charge": -0.96, "hydrogen_bonds_accepted": 0}, {"atoms": "Hf6–N7", "group": "NH₃", "length_ang": 2.509, "bond_order": 0.24, "charge": -0.82, "hydrogen_bonds_accepted": 0, "angle_from_the_leaving_atom": 80}, {"atoms": "Hf6–N8", "group": "NH₃", "length_ang": 2.332, "bond_order": 0.38, "charge": -0.83, "hydrogen_bonds_accepted": 0, "angle_from_the_leaving_atom": 96}, {"atoms": "Hf6–N9", "group": "NH₃", "length_ang": 2.388, "bond_order": 0.35, "charge": -0.79, "hydrogen_bonds_accepted": 0, "angle_from_the_leaving_atom": 163}, {"atoms": "Hf6–F10", "group": "F", "length_ang": 2.02, "bond_order": 0.65, "charge": -0.6, "hydrogen_bonds_accepted": 0, "angle_from_the_leaving_atom": 97}, {"atoms": "Hf6–O13", "group": "O", "length_ang": 1.87, "bond_order": 1.48, "charge": -0.99, "hydrogen_bonds_accepted": 1, "angle_from_the_leaving_atom": 96}]}], "net_reaction": {"about": "That bond's reaction with the neutral reagent, between separate molecules in the continuum with no explicit water, each at 1 mol/L but for water, which is pure. Against eight measured equilibria, ωB97M-V's net reactions are 28 kJ/mol (109%) too favourable for the four in which HF replaces a borate's OH, and 6 (47%) off on average for the rest. Against the NBS tables (Wagman et al., J. Phys. Chem. Ref. Data 11, Suppl. 2, 1982), ωB97M-V in SMD hydrates a lone HF 14 kJ/mol (43%) too weakly, and a water 4 kJ/mol (16%) too strongly, which by itself makes the side with HF too high.", "smiles": "F + [NH2][Hf]([NH2])([NH2])[NH][Hf]([NH2])([NH2])[NH2] >> [NH2][Hf]([NH2])([NH2])[F] + [NH2][Hf]([NH2])([NH2])[NH2]", "free_energy_at_25_C_kJ_per_mol": {"ωB97M-V": -117.2, "PBE0-D3(BJ)": -113.2, "r²SCAN-D4": -119.0, "LC-ωPBE-D3(BJ)": -120.9, "CCSD(T)": -110.4, "ωB97M-V in C-PCM": -110.5}, "energy_without_thermal_terms_by_ωB97M-V_kJ_per_mol": -106.4}, "other_saddles_or_held_points": {"about": "These are the structures' own B3LYP-D4 energies, with no thermal terms, above the reactants' complex. None is on the paths above.", "list": [{"between": ["intermediate 2", "intermediate 1"], "is_a_saddle": true, "energy_kJ_per_mol": -23.1, "changing_bonds_ang": ["N–H 1.33", "O–H 1.19"]}]}, "starts_in_the_search": 11508, "series": ["M(NH₂)₃–NHM(NH₂)₃, in which what changes is the element M", "Hf(NH₂)₃–NHHf(NH₂)₃ with each etchant"], "structures_ang": {"the separate cluster": ["N -1.636 -1.747 -0.387", "Hf -1.432 -0.371 1.144", "N -0.614 -1.346 2.783", "N -3.282 0.423 1.657", "N -0.098 1.051 0.463", "Hf 1.358 0.716 -0.966", "N 2.168 -1.188 -0.769", "N 0.540 0.934 -2.861", "N 2.884 2.105 -0.796", "H -1.476 -2.754 -0.355", "H -1.847 -1.484 -1.351", "H 0.381 -1.440 2.992", "H -1.143 -1.744 3.560", "H -3.407 1.201 2.308", "H -4.195 0.182 1.270", "H -0.136 1.984 0.888", "H 3.156 -1.442 -0.781", "H 1.620 -2.030 -0.587", "H 0.810 0.411 -3.695", "H -0.271 1.509 -3.093", "H 3.250 2.737 -1.508", "H 3.370 2.293 0.083"], "the reactants' complex": ["N 0.093 2.007 -1.915", "Hf -1.166 1.327 0.139", "N -3.030 1.942 -1.191", "N -1.368 -0.588 -1.237", "N 0.856 0.489 0.712", "Hf 1.114 -1.752 1.164", "N 2.486 -2.887 2.238", "N 2.340 -1.604 -0.812", "N -0.157 -1.026 2.987", "F 0.892 -0.506 -2.870", "O -2.109 0.639 1.610", "O -0.921 3.278 0.708", "O -0.202 -2.860 0.475", "H 0.877 2.625 -1.692", "H 0.488 1.162 -2.371", "H -3.778 1.243 -1.168", "H -2.809 2.094 -2.179", "H -2.257 -0.690 -1.732", "H -1.240 -1.439 -0.671", "H 1.564 0.803 0.042", "H 3.299 -2.516 2.734", "H 2.473 -3.899 2.374", "H -0.457 2.499 -2.623", "H 2.640 -2.533 -1.121", "H -0.937 -0.439 2.621", "H -0.569 -1.803 3.510", "H 1.797 -1.181 -1.604", "H 0.359 -0.459 3.666", "H -0.609 -0.615 -1.948", "H -0.513 3.941 0.135", "H 1.091 0.987 1.580", "H -3.444 2.816 -0.851", "H 3.196 -1.052 -0.708"], "saddle 1": ["N 2.190 0.893 2.419", "Hf 1.373 1.111 0.167", "N 3.654 0.609 -0.220", "N 1.310 -1.375 0.452", "N -0.681 0.936 1.121", "Hf -2.379 -0.182 0.106", "N -2.037 -2.043 0.996", "N -2.017 1.588 -1.465", "N -2.899 -1.210 -1.917", "F -0.237 -1.711 -1.918", "O 1.602 2.970 0.115", "O 0.808 0.686 -1.737", "O -3.946 0.381 0.901", "H 3.121 1.303 2.541", "H 2.255 -0.071 2.759", "H 4.278 1.299 0.209", "H 3.963 -0.308 0.117", "H 2.203 -1.871 0.428", "H 0.826 -1.695 1.294", "H -0.594 0.501 2.046", "H -2.630 -2.474 1.707", "H -1.308 -2.715 0.755", "H 1.580 1.386 3.078", "H -1.057 1.476 -1.825", "H -3.497 -2.033 -1.820", "H -3.280 -0.646 -2.680", "H -2.651 1.629 -2.266", "H -1.945 -1.535 -2.185", "H 0.754 -1.702 -0.357", "H 0.439 -0.224 -1.899", "H -0.997 1.892 1.315", "H 3.856 0.627 -1.224", "H -2.056 2.507 -1.015"], "intermediate 1": ["N 0.939 -1.867 -1.334", "Hf 0.869 -1.896 1.040", "N 0.323 -4.151 0.486", "N -1.517 -1.509 0.424", "N 0.770 0.353 1.124", "Hf 0.535 1.805 -0.630", "N -1.416 1.163 -1.198", "N -0.906 3.094 1.013", "N 0.293 3.798 -1.919", "F 1.976 2.990 0.273", "O 2.718 -2.133 1.184", "O 0.120 -2.287 2.911", "O 1.515 0.875 -1.947", "H 0.072 -2.127 -1.809", "H 1.175 -0.897 -1.644", "H -0.645 -4.277 0.179", "H 0.446 -4.761 1.300", "H -1.570 -0.620 -0.107", "H -2.110 -1.396 1.251", "H 0.000 0.572 1.766", "H -2.304 1.540 -0.865", "H -1.613 0.648 -2.057", "H 1.667 -2.484 -1.702", "H -0.353 3.481 1.782", "H -0.129 3.614 -2.833", "H -0.289 4.512 -1.472", "H -1.399 3.885 0.591", "H 1.200 4.239 -2.098", "H -1.965 -2.226 -0.151", "H 0.704 -2.567 3.629", "H 1.612 0.659 1.624", "H 0.913 -4.539 -0.256", "H -1.628 2.510 1.444"], "saddle 2": ["N -1.562 -3.011 0.010", "Hf -0.267 -1.094 0.685", "N 0.042 -2.677 2.496", "N -2.378 -0.745 2.033", "N -1.265 0.223 -0.630", "Hf 1.646 2.297 -1.358", "N 3.015 0.517 -0.770", "N 1.051 1.315 -3.113", "N -0.364 3.497 -1.222", "F 1.478 2.451 0.701", "O 1.169 -1.624 -0.425", "O 0.604 0.200 2.037", "O 2.824 3.596 -1.949", "H -1.854 -2.906 -0.965", "H -1.019 -3.878 0.052", "H 0.401 -2.202 3.329", "H -0.800 -3.179 2.791", "H -2.540 0.261 2.132", "H -2.345 -1.118 2.985", "H -2.126 0.727 -0.415", "H 3.543 0.666 0.094", "H 2.395 -0.318 -0.620", "H -2.416 -3.181 0.547", "H 0.460 0.489 -3.204", "H -0.337 4.264 -0.543", "H -1.097 2.851 -0.910", "H 1.357 1.576 -4.052", "H -0.678 3.894 -2.111", "H 3.692 0.266 -1.494", "H 0.953 1.028 1.653", "H -1.089 0.334 -1.628", "H 0.733 -3.394 2.256", "H -3.227 -1.127 1.607"], "the products' complex": ["N 0.511 0.913 -1.544", "Hf -1.312 0.964 0.048", "N -2.436 0.930 -2.083", "N -1.284 3.399 -0.599", "N -3.016 1.598 1.121", "Hf 2.480 -1.787 0.611", "N 3.723 -2.380 2.188", "N 0.576 -1.944 1.960", "N 0.744 -2.454 -0.856", "F 3.615 -2.431 -0.949", "O -1.461 -0.923 0.187", "O 0.215 1.413 1.352", "O 2.568 0.069 0.543", "H 0.748 1.808 -1.978", "H 0.393 0.245 -2.310", "H -3.441 0.788 -1.954", "H -2.111 0.155 -2.667", "H -2.168 3.731 -0.994", "H -0.555 3.666 -1.265", "H -3.689 0.990 1.590", "H 3.902 -3.345 2.473", "H 4.200 -1.766 2.849", "H 1.339 0.612 -1.005", "H 0.693 -1.418 2.830", "H 0.975 -2.258 -1.834", "H -0.132 -1.940 -0.621", "H -0.249 -1.551 1.458", "H 0.534 -3.455 -0.806", "H -1.119 3.963 0.240", "H 1.077 0.971 1.177", "H -3.328 2.560 1.255", "H -2.337 1.777 -2.649", "H 0.342 -2.902 2.233"], "intermediate 2": ["N 2.289 -0.784 0.867", "Hf 0.987 -1.470 -1.062", "N 2.827 -0.248 -2.295", "N 0.158 -1.545 -3.014", "N 0.309 0.750 -0.709", "Hf -0.695 1.494 1.127", "N -2.706 0.984 -0.284", "N -1.383 -0.604 1.877", "N -2.338 2.133 2.738", "F -0.929 3.406 0.518", "O -0.401 -2.317 -0.095", "O 2.440 -2.976 -1.166", "O 0.831 1.513 2.207", "H 2.370 -1.569 1.518", "H 1.875 0.002 1.396", "H 3.547 0.157 -1.690", "H 3.316 -0.891 -2.923", "H 0.582 -1.184 -3.870", "H -0.758 -1.921 -3.262", "H -0.231 0.976 -1.550", "H -3.599 0.980 0.216", "H -2.631 0.069 -0.739", "H 3.247 -0.515 0.634", "H -2.393 -0.731 1.970", "H -2.168 3.089 3.064", "H -3.296 2.121 2.377", "H -1.044 -1.315 1.177", "H -2.340 1.541 3.574", "H -2.807 1.668 -1.039", "H 2.264 -3.786 -0.669", "H 1.167 1.305 -0.794", "H 2.484 0.518 -2.880", "H -0.975 -0.852 2.782"]}, "run_times": ["search by a learned potential (OrbMol-v2) plus a model of solvation (33 atoms): 689 s on 32 vCPUs (AMD EPYC).", "convergence of saddles, with the descents to their ends, by B3LYP-D4 in C-PCM water, in PySCF, 4 runs (33 atoms): 824 to 2,503 s each on 16 vCPUs (AMD EPYC, Intel Xeon).", "relaxation of the lowest candidates by B3LYP-D4 in C-PCM water, in PySCF, 6 runs (33 atoms): 159 to 889 s each on 16 vCPUs (AMD EPYC, Intel Xeon).", "search by a learned potential (OrbMol-v2) plus a model of solvation, 7 runs (11 to 33 atoms): 81 to 2,202 s each on 16 vCPUs (AMD EPYC, Intel Xeon).", "vibrations by B3LYP-D4 in C-PCM water, in PySCF, 6 runs (33 atoms): 1,040 to 1,794 s each on 32 vCPUs (AMD EPYC, Intel Xeon).", "def2-TZVPD single points in PySCF, in four functionals in SMD water, and in ωB97M-V also in C-PCM and a vacuum, 7 runs (33 atoms): 930 to 1,403 s each on 8 vCPUs (AMD EPYC, Intel Xeon).", "relaxation of the lowest candidates by B3LYP-D4 in C-PCM water, in PySCF (22 atoms): 542 s on 8 vCPUs (AMD EPYC).", "vibrations by B3LYP-D4 in C-PCM water, in PySCF (22 atoms): 564 s on 16 vCPUs (AMD EPYC).", "relaxation of the lowest candidates by B3LYP-D4 in C-PCM water, in PySCF, 8 runs (2 to 13 atoms): 12 to 235 s each on 4 vCPUs (AMD EPYC, Intel Xeon).", "vibrations by B3LYP-D4 in C-PCM water, in PySCF, 5 runs (2 to 13 atoms): 7 to 292 s each on 4 vCPUs (AMD EPYC, Intel Xeon).", "def2-TZVPD single points in PySCF, in four functionals in SMD water, and in ωB97M-V also in C-PCM and a vacuum, 6 runs (2 to 22 atoms): 11 to 666 s each on 4 vCPUs (AMD EPYC, Intel Xeon).", "search by a learned potential (OrbMol-v2) plus a model of solvation (2 atoms): 11 s on 4 vCPUs (AMD EPYC)."]}